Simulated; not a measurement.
{"formula": "MnV4S8", "space_group": "C2/m", "property": "orbital make-up of the electronic states", "method": {"name": "r²SCAN, with Löwdin's projections of the states", "program": "our DFT code", "known_error": "In our tests on 61 crystals, our DFT code and VASP agreed within 0.05 eV on a centre and 1 point on a share nine times in ten, but another choice of orbitals often changes a share by 10 to 60% of itself, and typically moves a centre by 0.1 eV, or by 0.3 for an early metal's d and 0.7 for a metal's p."}, "notes": ["Our DFT code projects the states on free atoms' orbitals, made orthogonal by Löwdin's method, and our own script averages over energy, so counts and shares are approximate.", "A shell's centre is the mean energy of the middle 80% of its filled states, over all its element's atoms, and its marks are the means around their 10% and 90% points. Its count includes its share of the bonds, so a formally empty shell has one too.", "Energies are from the valence-band top, and states are counted down to −12 eV, or −17 for V 3d and S 3p. A shell may have gaps between its marks, so its centre is a mean and needn't be a level. Weight in a distant band can pull a mark far out, and the centre too.", "The shares of the highest filled and the lowest empty state are means over any states that are degenerate with them. Those within 0.3 eV can differ, since a flatter band nearby can outweigh that state.", "The rest of the states lies in shells that aren't named, such as most elements' outer s, or in no orbital, as between the atoms. Most metals' empty p shells aren't projected on, so their neighbours' counts and shares take in part of that weight.", "The remaining notes are on the crystal's structure and ground state.", "r²SCAN can choose the wrong magnetic order, or give one to a crystal that really has none."], "caution": "The crystal's structure or ground state is in some doubt; see the notes after the results.", "values": {"filled_shells": {"Mn 3d": {"electrons_per_atom": 5.3, "centre_eV": -3.09, "lower_mark_eV": -4.8, "upper_mark_eV": -1.0}, "V 3d": {"electrons_per_atom": 3.7, "centre_eV": -2.47, "lower_mark_eV": -6.3, "upper_mark_eV": -0.4}, "S 3p": {"electrons_per_atom": 4.6, "centre_eV": -3.43, "lower_mark_eV": -5.4, "upper_mark_eV": -1.4}}, "shares_within_0.3_eV_of_the_valence_band_top_percent": {"V 3d": 54, "S 3p": 34, "Mn 3d": 9, "the rest": 3}, "shares_within_0.3_eV_of_the_conduction_band_bottom_percent": {"V 3d": 83, "S 3p": 14, "Mn 3d": 1, "the rest": 2}, "shares_of_the_highest_filled_state_percent": {"V 3d": 67, "S 3p": 28, "Mn 3d": 2, "the rest": 2}, "shares_of_the_lowest_empty_state_percent": {"V 3d": 85, "S 3p": 12, "Mn 3d": 1, "the rest": 3}}, "structure": {"cell": {"a": 11.725, "b": 6.782, "c": 8.154, "beta": 134.43}, "sites": [["Mn", "2a", 0, 0, 0], ["V", "4h", 0, 0.2792, 0.5], ["V", "4i", 0.2751, 0, 0.0394], ["S", "4i", 0.0107, 0, 0.3178], ["S", "4i", 0.4487, 0, 0.6604], ["S", "8j", 0.2174, 0.2514, 0.1724]], "relaxed_in": "r²SCAN", "starting_structure": "a calculated one from the Alexandria database"}, "ground_state": {"method": "r²SCAN", "program": "our DFT code", "energy_above_hull_meV_per_atom": 6, "magnetic_order": "antiferromagnetic"}, "notes_on_the_results": {"notes": ["The remaining notes are on the crystal's structure and ground state.", "The crystal lies 6 meV per atom above another structure of this formula, one built by analogy in space group P-1.", "In its magnetic order, a distortion shifts atoms by up to 0.04 Å, which is averaged out in the structure that is given.", "Calculated moments can open a gap as narrow as this crystal's in one that is really a metal, as r²SCAN's do in TaSe₂, though a real gap may also be wider."]}, "run_times": {"this_property": ["Our DFT code, r²SCAN single point with density of states (26 atoms, 75 k-points, 500-point k-mesh for the density of states, spin-polarised): 4.2 min on 16 vCPUs (Intel Xeon)."]}}